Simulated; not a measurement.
{"formula": "Li3SmHo2S6", "space_group": "C2/m", "property": "refractive index and optical absorption", "method": {"name": "r²SCAN by independent particles, moved to HSE06's gap, without excitons, local fields, phonons or spin–orbit coupling", "program": "our DFT code", "known_error": "We have no test with 4f electrons held in the core, and in our tests on 54 other crystals with direct gaps over 1.2 eV, it missed the refractive index measured below the gap by 3% on average."}, "notes": ["The 4f electrons of Sm and Ho are held in the core, so every transition from or to them is missing, and the real crystal can absorb light below these onsets.", "The onsets share the error of HSE06's gap. In our tests on six semiconductors with 4f electrons in the core, HSE06's gap was narrower than the measured one, mostly an edge of absorption, by 0.35 eV on average and by up to 0.6.", "Coordinates of k are in the reciprocal axes of the conventional cell.", "The remaining notes are on the crystal's structure and ground state.", "Sm and Ho are calculated as trivalent, with their 4f electrons held in the core, so those moments and levels are left out. Their PAW files are pslibrary's, regenerated with an added f projector that was set by agreement with VASP.", "Sm's empty 4f level may really lie below the conduction band, and narrow the gap.", "The gap in r²SCAN is usually too narrow, unless a real 4f level lies inside it."], "structure": {"cell": {"a": 6.793, "b": 11.77, "c": 6.577, "beta": 110.09}, "sites": [["Li", "2a", 0, 0, 0], ["Li", "4g", 0, 0.3299, 0], ["Sm", "2d", 0, 0.5, 0.5], ["Ho", "4h", 0, 0.1664, 0.5], ["S", "4i", 0.243, 0, 0.7509], ["S", "8j", 0.2468, 0.1702, 0.2503]], "relaxed_in": "r²SCAN", "starting_structure": "a calculated one from the Alexandria database"}, "values": {"refractive_index_at_long_wavelengths": 2.33, "electronic_permittivity": 5.43, "refractive_index_at_589_nm": 2.45, "refractive_index_at_589_nm_by_polarisation": {"perpendicular to the ab plane": 2.37, "along a": 2.49, "along b": 2.49}, "birefringence_at_long_wavelengths": 0.099, "birefringence_at_589_nm": 0.12, "abbe_number": 15, "onset_of_direct_absorption_at_1_per_μm_eV": 3.8, "onset_above_band_gap_eV": 0.99, "onset_of_direct_absorption_at_10_per_μm_eV": 3.88, "direct_absorption_at_589_nm_per_μm": 0, "efficiency_of_an_ideal_solar_cell_0.5_μm_thick_by_direct_absorption_percent": 0.2}, "ground_state": {"method": "r²SCAN", "program": "our DFT code", "energy_above_hull_meV_per_atom": 2, "magnetic_order_without_4f_moments": "none"}, "notes_on_the_results": {"notes": ["Every transition is moved up by 0.55 eV, which makes the least direct gap 3.32 eV, as in HSE06. The band gap in HSE06 is 2.81 eV, and without phonons nothing is absorbed between the two.", "The transition across r²SCAN's least direct gap, at the zone-boundary point k = (0.5, 0.5, −0.5), is forbidden or nearly so: its Kane energy 2|p|²/m is under 0.01 eV. The first transition at that point whose mean Kane energy is 1 eV or more lies 0.52 eV higher.", "Direct absorption that is under 1 per μm, but can still matter in a thick piece, begins at the least direct gap of 3.32 eV.", "The polarisations' onsets lie close together: their spread, from where one reaches 1 per μm to where all do, is 0.02 eV.", "Up to 10 eV, the mean ε₂, smoothed by 0.1 eV, has peaks of 9.3 at 4.6 eV and 10 at 7.1 eV.", "Sunlight (AM1.5G) offers 3.0 mA/cm² above the band gap of 2.81 eV, of which a film 500 nm thick on a mirror, with no reflection at its front, absorbs 0.1 by direct transitions. With only the radiative loss of a perfect absorber with that gap, a film's efficiency would be 0.2%. With so indirect a gap a real film also absorbs with a phonon's help, as silicon does, and could be far more efficient."]}, "run_times": {"this_property": ["Our DFT code, HSE06 single point with band energies (12 atoms, 36 k-points, bands at 4 k-points): 86 s on 16 vCPUs (Intel Xeon).", "Our DFT code, r²SCAN single point with independent-particle optics (12 atoms, 80 k-points, 102 bands, k·p interpolation between the k-points): 1.8 min on 4 vCPUs (Intel Xeon).", "Our DFT code, r²SCAN single point with independent-particle optics (12 atoms, 80 k-points, 1 k-point for the optics, 38 empty bands): 22 s on 4 vCPUs (Intel Xeon).", "Together these used 31 vCPU-minutes."]}}